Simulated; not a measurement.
{"formula": "SrCuCr2O8", "space_group": "P-1", "property": "magnetic ordering temperature, exchange couplings and magnons", "method": {"name": "r²SCAN+U (U = 3 eV on Cu and 1 eV on Cr) fit to collinear orders' energies, with a classical Monte Carlo", "program": "The DFT code and UppASD 6.0.2", "known_error": "Our tests had too few crystals with such spins to give its error."}, "notes": ["These values belong to the calculated collinear order, which may well not be the real one, and another order would have others.", "The couplings are from the energies of collinear orders, with the relaxed crystal held. 14 runs were made, in cells of up to 24 atoms. The k-meshes have 36 to 40 points.", "They are fitted to E = −Σ J e·e over pairs of unit vectors, so a positive J favours parallel spins. There are 7 couplings, out to 8.8 Å, which take in those of longer bonds. The fit has no separate term for 3 bonds within that reach, the shortest at 8.37 Å, so their couplings are either missing or taken in by others. They have as many terms as there are energies, so nothing tests the fit.", "Without a U, this fit gave KCuF₃ five times its measured temperature, so with spins on Cu its temperatures may be far too high.", "The Curie–Weiss temperature is much rougher than an ordering temperature, and can have the wrong sign where couplings compete.", "A coupling's neighbours are the number of such pairs that an atom of its first site has, on average.", "With the same couplings, quantum spins S would have mean-field and Curie–Weiss temperatures (S + 1)/S times as large as these classical ones.", "With a U the couplings and magnons may still be too strong. Classical spins order too low, which can hide that in the temperature.", "The remaining notes are on the crystal's structure and ground state.", "In our tests on ten oxides and oxychlorides of divalent Cu, the gap in r²SCAN with a U missed measured ones by 0.4 eV on average, and was from 1.0 too narrow to 0.4 too wide.", "r²SCAN+U can choose the wrong magnetic order, or give one to a crystal that really has none.", "With a U, an order of the d orbitals can distort a crystal far more than it really does."], "caution": "Some of these results are doubtful; see the notes after them.", "values": {"curie_temperature_K": 1.7, "mean_field_temperature_K": 3.9, "curie_weiss_temperature_K": 3.9, "model_keeps_the_order": true, "magnon_bandwidth_meV": 4.1, "spin_wave_stiffness_meV_Å2": 2.4, "exchange_stiffness_pJ_per_m": 0.01, "mean_spins_with_what_they_induce_μB": {"Cu": 1.0}, "chief_couplings": [{"pair": "Cu–Cu", "distance_Å": 4.87, "neighbours": 2, "J_meV": -0.01}, {"pair": "Cu–Cu", "distance_Å": 4.9, "neighbours": 2, "J_meV": 0.34}, {"pair": "Cu–Cu", "distance_Å": 5.04, "neighbours": 2, "J_meV": 0.16}, {"pair": "Cu–Cu", "distance_Å": 7.57, "neighbours": 2, "J_meV": 0.0}, {"pair": "Cu–Cu", "distance_Å": 7.59, "neighbours": 2, "J_meV": 0.0}, {"pair": "Cu–Cu", "distance_Å": 7.86, "neighbours": 2, "J_meV": 0.0}, {"pair": "Cu–Cu", "distance_Å": 8.85, "neighbours": 2, "J_meV": 0.0}]}, "structure": {"cell": {"a": 4.874, "b": 4.896, "c": 7.571, "alpha": 71.36, "beta": 87.84, "gamma": 62.09}, "sites": [["Sr", "1a", 0, 0, 0], ["Cu", "1f", 0.5, 0, 0.5], ["Cr", "2i", 0.2621, 0.4893, 0.7397], ["O", "2i", 0.0711, 0.4834, 0.3119], ["O", "2i", 0.2428, 0.8562, 0.6713], ["O", "2i", 0.3341, 0.3423, 0.9698], ["O", "2i", 0.4529, 0.7812, 0.3368]], "relaxed_in": "r²SCAN+U (U = 3 eV on Cu and 1 eV on Cr)", "starting_structure": "a calculated one from the Alexandria database"}, "ground_state": {"method": "r²SCAN+U", "program": "dft", "energy_above_hull_meV_per_atom": 60, "magnetic_order": "ferromagnetic", "kind_of_order_is_decided_in_this_method": false}, "notes_on_the_results": {"notes": ["All of one atom's couplings add up to: Cu +1.00 meV.", "In the model this order is stable against every small turn, so no spiral, canting or other order lies lower.", "In one direction its order has next to no stiffness, since its layers or chains are hardly coupled or since couplings cancel, and a lone layer or chain of such spins never quite orders. So the Monte Carlo's figure is only an estimate: the temperature at which the order spreads across the finite sample that was simulated, or across one of its layers. Whether and where the real crystal orders would depend on its anisotropy and on quantum fluctuations, which are left out.", "The magnons are from linear spin-wave theory without anisotropy. Their stiffness is the geometric mean of three principal values that run from 0.14 to 20 meV Å².", "The remaining notes are on the crystal's structure and ground state.", "The crystal's relaxation began in space group R-3 with 12 atoms in the primitive cell, and didn't keep that symmetry.", "The magnetic order is undecided, since the lowest states are too close to rank with confidence."]}, "run_times": {"this_property": ["r²SCAN+U single point, 14 runs (24 atoms, spin-polarised): from 11 s to 19 s (both of those: 36 k-points) on 16 vCPUs (AMD EPYC), summing to 3.4 min.", "UppASD, classical Heisenberg Monte Carlo temperature scan with the model's ground state and spin waves (1 spin and 7 couplings per cell, supercells of some thousands of spins): 28 s on 16 vCPUs (AMD EPYC).", "Together these used 61 vCPU-minutes."]}}